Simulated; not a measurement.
{"material": "amorphous SiO₂/largely crystalline HfO₂ with an oxide layer of 50% Tm and 50% Y", "family": "dipole layers between amorphous silica and largely crystalline hafnia", "design": {"dopant": "Y", "codopant": "Tm", "share": 50}, "added_cations_1e14_per_cm2": {"Tm": 3.63, "Y": 3.63}, "method": "Learned potentials made this structure. NEP89 quenched the two films, and PET-MAD relaxed them, and then, with every mass set to 25 u, melted the middle of the stack at 5000 K, held it at 3200 K for 4.5 ps, cooled it to 1400 K in 9 ps and then to 100 K, and relaxed it. r²SCAN in our DFT code at 500 eV (PAW, Γ point, dipole correction) then relaxed it for up to 12 steps, towards 0.12 eV/Å. Atoms tagged 0 stayed where the potentials put them, and those tagged 2 moved as one body. The undoped stacks' and crystalline oxides' values were calculated beforehand in our DFT code, with the same PAW files. A threshold shift is the vacuum step of a blank, which is the same stack with a layer of HfO₂, less this stack's. The learned potential is poor for open 4f shells, so it melted Lu in place of Tm, and only the DFT relaxation tells the two apart. There Tm is trivalent, with its 4f electrons held in the core, so their levels are left out of the gap.", "check_against_measurements": "This method missed its check: for six elements, differences between mean shifts were 0.32 V off, where 0.25 was allowed and predicting no change gives 0.44. That supports a large change's direction, and not its size. The other quantities are unchecked. No measured shift was compared for Tm. Measured with Y alone, in other stacks: −0.14 V for 0.1 nm of its oxide, and −0.22 V for 0.7 nm (Zheng et al., IEEE Transactions on Electron Devices, 2022).", "limits": "There is no silicon channel, gate metal or fixed charge, and the layer was put at the interface by hand. The potentials have no explicit long-range electrostatics. PET-MAD's energies favour large dipoles more than r²SCAN's do, so it probably exaggerates differences between layers. The slab's free faces can set its gap. The melt's height is fixed by an assumed volume for each oxide, which the added thickness mostly repeats.", "note": "This is one small glass. Its step scatters from glass to glass by 0.6 to 1.2 V, depending on the layer, so only the mean of many is a prediction. A state's shares are as our DFT code divides it among the atoms, and another division would give other shares.", "caution": "Some of these results are doubtful; see the notes after them.", "zero_of_the_shifts": "The blank only adds HfO₂ to HfO₂, which should shift nothing, yet its vacuum step lies 0.26 ± 0.05 V from that of the stack with no layer, for an unknown cause. So the zero of these shifts is unsure by about that much, and those from the blank were mostly more negative than the measured ones.", "threshold_shift_of_all_cells_V": {"mean": -0.305, "standard_error": 0.077, "cells": 127, "mean_from_the_stack_with_no_layer": -0.043}, "r2SCAN": {"vacuum_step_hafnia_less_silica_eV": -0.287, "slab_gap_eV": 4.079, "highest_filled_state_shares": {"O": 0.95, "Si": 0.0, "Hf": 0.05, "Tm": 0.0, "Y": 0.0}, "lowest_empty_state_shares": {"O": 0.59, "Si": 0.06, "Hf": 0.21, "Tm": 0.06, "Y": 0.08}, "threshold_shift_V": -1.302, "largest_force_left_eV_per_angstrom": 0.047, "dopants": {"Tm": {"effective_coordination_number": 4.82, "oxygen_bond_angstrom": 2.171, "share_of_its_oxygens_on_Si": 0.5, "share_of_its_oxygens_on_Hf": 0.65}, "Y": {"effective_coordination_number": 5.25, "oxygen_bond_angstrom": 2.29, "share_of_its_oxygens_on_Si": 0.65, "share_of_its_oxygens_on_Hf": 0.35}}, "Si_O_Si_bridges": 39, "oxygens_on_one_Si": 18, "O_O_bonds": 0}, "structure_from_the_learned_potentials": {"cell_angstrom": [10.5, 10.5, 29.0], "elements": "O Si O O Si O O O O O O O Si Si O O Si Si O O Si O O O O O O Si Si O Si Si O Si Si Si O Si O O O Si Si O O O O O Si Si O O Si Si O O O O O O Si O O O O Si O O O O Si O O O O Hf O O Hf O O O O O O O Hf O O O O O O Hf O O O O Hf O O O Hf Hf O O Hf Hf O O O O O O O O Hf O Hf O Hf Hf O Hf O Hf O Hf O Hf Hf O Hf O O Hf O Hf Hf O O Hf O Hf O Tm O Tm O Tm O Y Y O O O Tm O Y O Y O O O", "tags": "11101010001001110000010010011111101100010101111100010010000101001011001012222211221111222121212211221211112221111112122212222121211121212221121111111111111111111111", "positions_angstrom": [[2.793, 5.733, 9.981], [1.293, 5.129, 17.92], [8.75, 1.026, 12.194], [10.174, 3.996, 5.181], [6.023, 3.991, 11.595], [6.128, 1.006, 5.659], [7.497, 3.242, 11.193], [4.032, 7.667, 8.282], [0.287, 7.834, 7.497], [8.171, 8.088, 7.846], [5.236, 0.354, 12.448], [9.475, 1.37, 5.572], [5.433, 10.312, 6.553], [3.471, 4.328, 9.547], [9.608, 8.588, 9.893], [10.293, 2.14, 10.667], [9.619, 8.668, 8.247], [2.504, 10.096, 6.815], [2.319, 4.42, 5.559], [2.261, 8.677, 6.013], [0.765, 8.012, 5.952], [7.296, 7.058, 10.003], [1.303, 0.606, 6.442], [10.314, 9.224, 5.342], [8.982, 7.339, 12.139], [5.412, 8.695, 6.236], [7.575, 3.194, 5.483], [2.488, 6.715, 11.226], [4.585, 0.386, 10.949], [4.974, 4.23, 10.261], [8.276, 8.077, 10.824], [8.573, 2.01, 10.941], [10.34, 4.418, 9.774], [4.936, 7.294, 6.978], [6.378, 4.475, 16.869], [0.803, 3.512, 10.715], [6.409, 2.52, 7.785], [6.594, 1.3, 8.846], [6.242, 6.45, 7.425], [2.286, 3.253, 10.034], [8.523, 5.543, 8.405], [0.025, 7.438, 12.77], [10.264, 0.127, 6.226], [8.044, 1.307, 9.555], [2.497, 8.203, 10.488], [5.078, 3.184, 12.647], [6.414, 5.326, 12.486], [6.551, 5.35, 15.503], [9.132, 2.937, 5.889], [0.816, 5.0, 5.813], [6.099, 10.469, 8.036], [3.394, 6.387, 12.482], [6.217, 2.586, 6.16], [9.75, 4.507, 8.279], [1.833, 8.368, 15.886], [9.269, 3.171, 7.494], [0.504, 5.069, 7.411], [4.152, 6.164, 6.102], [0.719, 6.55, 5.249], [4.619, 9.507, 10.106], [3.755, 4.588, 6.332], [6.483, 2.91, 16.321], [2.544, 9.824, 8.407], [3.454, 4.271, 7.896], [10.366, 6.462, 14.081], [7.463, 6.754, 8.418], [5.456, 1.432, 10.035], [7.626, 4.524, 17.931], [3.888, 0.28, 6.412], [4.923, 3.544, 5.834], [3.437, 8.775, 9.302], [9.679, 10.195, 7.689], [0.81, 8.918, 18.523], [2.682, 2.417, 21.799], [10.456, 2.409, 21.994], [4.086, 7.659, 22.289], [2.714, 0.66, 23.75], [7.966, 0.661, 23.75], [8.351, 2.422, 15.874], [9.26, 1.991, 17.593], [10.45, 5.906, 21.998], [7.96, 4.16, 23.765], [1.235, 1.029, 16.546], [2.599, 6.041, 18.236], [10.461, 6.039, 18.104], [1.317, 1.111, 13.498], [9.333, 4.156, 22.289], [2.71, 4.158, 23.76], [0.275, 0.654, 23.809], [0.467, 8.99, 13.072], [2.673, 5.903, 21.802], [4.49, 7.207, 15.12], [7.923, 5.904, 21.804], [8.16, 5.894, 19.543], [7.933, 2.42, 21.804], [10.457, 9.404, 21.99], [3.917, 0.474, 20.123], [3.698, 7.693, 20.156], [1.424, 2.408, 23.382], [7.963, 7.657, 23.755], [8.749, 7.427, 16.289], [5.521, 7.664, 23.819], [3.959, 8.811, 15.954], [1.275, 10.269, 15.026], [3.02, 0.774, 11.321], [9.099, 4.267, 20.199], [4.086, 4.16, 22.289], [6.675, 2.412, 23.386], [5.202, 9.408, 21.997], [3.346, 10.365, 14.825], [6.047, 9.067, 19.18], [6.747, 1.039, 19.215], [8.82, 7.728, 20.06], [3.945, 4.061, 20.15], [1.654, 3.637, 18.565], [0.271, 7.657, 23.814], [2.812, 2.302, 19.649], [5.526, 0.66, 23.812], [9.338, 7.655, 22.286], [5.519, 4.16, 23.818], [7.815, 9.557, 19.741], [4.092, 0.662, 22.285], [2.711, 7.657, 23.756], [6.67, 5.909, 23.389], [5.207, 2.412, 21.996], [7.876, 9.318, 16.062], [5.199, 5.912, 22.003], [2.55, 9.338, 19.639], [2.68, 9.407, 21.801], [4.289, 5.869, 19.372], [0.169, 7.814, 16.95], [7.435, 8.541, 14.26], [1.423, 9.404, 23.381], [1.421, 4.739, 16.324], [7.932, 9.407, 21.802], [10.484, 0.375, 18.04], [0.269, 4.156, 23.815], [9.343, 0.656, 22.284], [6.673, 9.409, 23.383], [9.284, 0.64, 20.072], [6.236, 6.159, 19.433], [1.419, 5.904, 23.386], [3.564, 9.374, 17.921], [5.206, 0.176, 18.362], [3.923, 1.919, 18.002], [0.724, 4.424, 14.275], [9.294, 3.768, 14.812], [3.216, 3.472, 16.718], [5.839, 9.766, 16.519], [7.198, 10.324, 13.048], [0.961, 3.894, 12.25], [8.024, 6.395, 14.298], [3.582, 1.717, 13.373], [7.429, 9.295, 11.306], [10.079, 9.64, 16.036], [0.93, 6.693, 11.682], [8.247, 2.456, 19.498], [8.674, 9.695, 17.957], [4.636, 5.377, 13.903], [7.991, 0.653, 15.054], [0.807, 0.244, 11.672], [3.195, 3.584, 14.626], [1.471, 0.762, 19.407], [4.86, 4.733, 17.454]]}, "structure_after_r2SCAN": {"cell_angstrom": [10.5, 10.5, 29.0], "elements": "O Si O O Si O O O O O O O Si Si O O Si Si O O Si O O O O O O Si Si O Si Si O Si Si Si O Si O O O Si Si O O O O O Si Si O O Si Si O O O O O O Si O O O O Si O O O O Si O O O O Hf O O Hf O O O O O O O Hf O O O O O O Hf O O O O Hf O O O Hf Hf O O Hf Hf O O O O O O O O Hf O Hf O Hf Hf O Hf O Hf O Hf O Hf Hf O Hf O O Hf O Hf Hf O O Hf O Hf O Tm O Tm O Tm O Y Y O O O Tm O Y O Y O O O", "tags": "11101010001001110000010010011111101100010101111100010010000101001011001012222211221111222121212211221211112221111112122212222121211121212221121111111111111111111111", "positions_angstrom": [[2.713, 5.671, 9.963], [0.831, 4.888, 17.827], [8.72, 0.945, 12.138], [10.174, 3.996, 5.181], [5.925, 3.898, 11.569], [6.128, 1.006, 5.659], [7.414, 3.149, 11.194], [4.032, 7.667, 8.282], [0.287, 7.834, 7.497], [8.171, 8.088, 7.846], [5.096, 0.347, 12.42], [9.475, 1.37, 5.572], [5.433, 10.312, 6.553], [3.422, 4.285, 9.527], [9.618, 8.572, 9.887], [10.246, 2.099, 10.6], [9.619, 8.668, 8.247], [2.504, 10.096, 6.815], [2.319, 4.42, 5.559], [2.261, 8.677, 6.013], [0.765, 8.012, 5.952], [7.252, 7.024, 9.987], [1.303, 0.606, 6.442], [10.314, 9.224, 5.342], [8.888, 7.27, 12.05], [5.412, 8.695, 6.236], [7.575, 3.194, 5.483], [2.409, 6.698, 11.168], [4.492, 0.392, 10.91], [4.913, 4.167, 10.228], [8.236, 8.068, 10.76], [8.539, 1.964, 10.922], [10.316, 4.402, 9.773], [4.936, 7.294, 6.978], [6.143, 4.304, 16.604], [0.787, 3.438, 10.636], [6.409, 2.52, 7.785], [6.594, 1.3, 8.846], [6.242, 6.45, 7.425], [2.242, 3.179, 9.917], [8.523, 5.543, 8.405], [-0.091, 7.348, 12.711], [10.264, 0.127, 6.226], [8.048, 1.287, 9.516], [2.378, 8.169, 10.405], [4.927, 3.129, 12.604], [6.325, 5.241, 12.42], [6.31, 5.192, 15.258], [9.132, 2.937, 5.889], [0.816, 5.0, 5.813], [6.099, 10.469, 8.036], [3.388, 6.486, 12.382], [6.217, 2.586, 6.16], [9.75, 4.507, 8.279], [1.56, 8.188, 15.609], [9.269, 3.171, 7.494], [0.504, 5.069, 7.411], [4.152, 6.164, 6.102], [0.719, 6.55, 5.249], [4.557, 9.478, 10.126], [3.755, 4.588, 6.332], [6.181, 2.745, 16.029], [2.544, 9.824, 8.407], [3.454, 4.271, 7.896], [10.208, 6.391, 14.033], [7.463, 6.754, 8.418], [5.43, 1.405, 10.018], [7.407, 4.294, 17.631], [3.888, 0.28, 6.412], [4.923, 3.544, 5.834], [3.398, 8.752, 9.296], [9.679, 10.195, 7.689], [0.481, 8.679, 18.185], [2.287, 2.232, 21.489], [10.061, 2.224, 21.683], [3.691, 7.473, 21.979], [2.319, 0.475, 23.44], [7.57, 0.476, 23.44], [8.071, 2.282, 15.63], [8.925, 1.795, 17.332], [10.055, 5.72, 21.688], [7.565, 3.974, 23.454], [0.825, 0.799, 16.337], [2.32, 5.584, 17.934], [10.093, 5.906, 18.036], [1.106, 1.032, 13.347], [8.938, 3.97, 21.979], [2.315, 3.972, 23.449], [-0.12, 0.469, 23.498], [0.311, 8.913, 12.942], [2.278, 5.718, 21.492], [4.177, 6.928, 15.144], [7.528, 5.718, 21.493], [7.922, 5.737, 19.217], [7.537, 2.234, 21.493], [10.061, 9.218, 21.68], [3.545, 0.297, 19.809], [3.322, 7.482, 19.818], [1.028, 2.223, 23.071], [7.567, 7.471, 23.444], [8.38, 7.183, 16.116], [5.126, 7.478, 23.509], [3.653, 8.642, 15.724], [0.983, 10.094, 14.81], [2.916, 0.767, 11.227], [8.768, 4.087, 19.91], [3.691, 3.974, 21.978], [6.279, 2.226, 23.076], [4.807, 9.223, 21.687], [3.051, 10.204, 14.581], [5.637, 8.924, 18.857], [6.358, 0.882, 18.927], [8.454, 7.589, 19.777], [3.605, 3.86, 19.835], [1.112, 3.411, 18.487], [-0.124, 7.472, 23.504], [2.395, 2.096, 19.377], [5.131, 0.474, 23.501], [8.943, 7.469, 21.976], [5.124, 3.974, 23.508], [7.399, 9.386, 19.453], [3.696, 0.476, 21.975], [2.315, 7.471, 23.446], [6.275, 5.724, 23.079], [4.812, 2.227, 21.686], [7.528, 9.082, 15.852], [4.804, 5.726, 21.692], [2.179, 9.142, 19.338], [2.285, 9.222, 21.49], [4.048, 5.679, 19.126], [-0.131, 7.565, 16.594], [7.165, 8.362, 14.013], [1.027, 9.219, 23.071], [0.872, 4.531, 16.219], [7.537, 9.222, 21.492], [10.106, 0.146, 17.82], [-0.127, 3.97, 23.505], [8.948, 0.471, 21.974], [6.277, 9.223, 23.073], [8.891, 0.453, 19.777], [5.987, 5.983, 19.125], [1.023, 5.718, 23.075], [3.192, 9.241, 17.623], [4.818, 0.063, 18.056], [3.505, 1.827, 17.699], [0.488, 4.251, 14.15], [8.995, 3.63, 14.524], [2.907, 3.589, 16.632], [5.502, 9.625, 16.235], [7.063, 10.237, 12.918], [0.999, 3.812, 12.154], [7.797, 6.202, 14.065], [3.352, 1.643, 13.335], [7.394, 9.326, 11.117], [9.748, 9.32, 15.725], [0.865, 6.607, 11.668], [7.876, 2.296, 19.202], [8.308, 9.52, 17.689], [4.428, 5.261, 13.79], [7.745, 0.472, 14.909], [0.686, 0.149, 11.518], [2.876, 3.576, 14.517], [1.087, 0.522, 19.17], [4.677, 4.623, 17.244]]}, "notes_on_the_results": {"known_limit": "Where our DFT code holds a lanthanide's 4f shell in the core, it uses pslibrary's PAW files with an added f projector. That projector was set by agreement with VASP, so a repeat in VASP isn't wholly independent. "}, "run_times": ["melt and quench of 2 cells with the learned potential PET-MAD, 64 runs (164 atoms): 2,358 to 5,002 s each on 4 vCPUs (AMD EPYC, Intel Xeon).", "r²SCAN relaxation in our DFT code, 128 runs (164 atoms): 153 to 1,364 s each on 16 vCPUs (AMD EPYC, Intel Xeon).", "HSE06 single point in our DFT code, 4 runs (164 atoms): 832 to 1,126 s each on 16 vCPUs (AMD EPYC, Intel Xeon)."]}